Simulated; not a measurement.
{"formula": "Na2PuZrTe4", "space_group": "P2/m", "property": "relaxed structure and formation energy", "method": {"name": "r²SCAN+rVV10", "program": "dft", "known_error": "On compounds of Pa to Cm in our tests, with or without rVV10, it missed over 50 measured formation enthalpies by 0.07 to 0.08 eV per atom and 147 volumes by 2.2% on average."}, "notes": ["A learned potential took the relaxation's first steps, and DFT finished it. No distortion of lower symmetry was looked for, except any that an order of spins or orbitals brings, so the crystal may be unstable against one.", "The values with spin–orbit coupling rest on a further run, with no atom moved and the spins started along c. All the others leave it out. With Pa to Cm we haven't tested the coupling's effect on the formation energy against measurement, and it can differ much between functionals and between programs.", "The hull is built from a list of measured and predicted phases of these elements, in the same method. Most of those were relaxed by a learned potential and then loosely by DFT, which in a few left the potential's cell as it was.", "In our tests the cohesive energies of 22 transition metals missed by 0.4 eV per atom on average, and a compound carries its elements' errors in proportion.", "In our tests the cohesive energies of Th to Cm missed by up to 1 eV per atom.", "The density takes Pu's mass number as 244.", "The states at the Fermi level are averaged over about 0.1 eV.", "A label such as Na1 counts that element's sites, in the structure's order.", "The formation energy is relative to bcc Na, distorted δ-Pu (not its usual form, antiferromagnetic in r²SCAN+rVV10, unlike the real metal), ω-Zr (lower in r²SCAN+rVV10 than its usual form) and trigonal Te.", "Our list of phases has no other structure of this formula, so none was compared.", "A partly filled 5f shell has several states in r²SCAN, and a calculation can end in one that is up to 0.1 eV per atom above the lowest, with another gap and another ranking of the magnetic orders. In our tests, r²SCAN's volumes for metals with moments on plutonium ran from 6% too small to 10% too large.", "The moments on plutonium are the spins alone, without the orbital moment, which opposes the spin and is usually as large or larger. The real moments on plutonium, and their order, may be quite different, and in many such metals they vanish. With five 5f electrons plutonium's real moment is about 1 μB at most, and with six it is zero, so a larger spin here doesn't mean a larger real moment.", "Plutonium has no stable isotope, so this crystal is radioactive.", "DFT can miss strong correlation in the 5f bands of plutonium, so the real states at the Fermi level may be quite different.", "r²SCAN+rVV10 can give a metal moments that are too large, or that the real one lacks, and can choose the wrong order."], "caution": "Some of these results are doubtful; see the notes after them.", "structure": {"cell": {"a": 7.452, "b": 4.29, "c": 7.918, "beta": 108.01}, "sites": [["Na", "1a", 0, 0, 0], ["Na", "1e", 0.5, 0.5, 0], ["Pu", "1f", 0, 0.5, 0.5], ["Zr", "1g", 0.5, 0, 0.5], ["Te", "2m", 0.2615, 0, 0.7389], ["Te", "2n", 0.2712, 0.5, 0.2704]], "relaxed_in": "r²SCAN+rVV10", "before_relaxation": {"source": "a calculated one from the Alexandria database", "space_group": "P2/m", "cell": {"a": 7.481, "b": 4.302, "c": 8.031, "beta": 107.88}, "sites": [["Na", "1a", 0, 0, 0], ["Na", "1e", 0.5, 0.5, 0], ["Pu", "1f", 0, 0.5, 0.5], ["Zr", "1g", 0.5, 0, 0.5], ["Te", "2m", 0.2593, 0, 0.7336], ["Te", "2n", 0.2715, 0.5, 0.2736]]}}, "values": {"formation_energy_eV_per_atom": -1.22, "energy_above_hull_meV_per_atom": 19, "cohesive_energy_eV_per_atom": 3.97, "band_gap_eV": 0.0, "states_at_fermi_level_per_eV_per_atom": 0.45, "unenhanced_sommerfeld_coefficient_mJ_per_K2_per_mol_of_atoms": 1.05, "density_g_per_cm3": 6.15, "volume_Å3_per_atom": 30.09, "magnetic_order": "antiferromagnetic", "kind_of_order_is_decided_in_this_method": false, "net_moment_μB_per_formula_unit": 0.0, "formation_energy_with_spin_orbit_eV_per_atom": -1.204, "band_gap_with_spin_orbit_eV": 0.0, "states_at_fermi_level_with_spin_orbit_per_eV_per_atom": 0.5, "dimensions_of_bonding": 3, "is_polar": false, "nearest_neighbours_Å": {"Zr–Te": 2.97, "Pu–Te": 3.11, "Na–Te": 3.12}, "neighbours": {"Na1": "6 Te (2 at 3.25 and 4 at 3.26 Å) [NaTe₆ octahedron, angles 82 to 98°]", "Na2": "6 Te at 3.12 Å [NaTe₆ octahedron, angles 82 to 98°]", "Pu": "6 Te at 3.11 Å [PuTe₆ octahedron]", "Zr": "6 Te (2 at 2.97 and 4 at 2.98 Å) [ZrTe₆ octahedron]", "Te1": "1 Zr at 2.97 Å, 2 Pu at 3.11 Å and 3 Na (2 at 3.12 and 1 at 3.25 Å)", "Te2": "2 Zr at 2.98 Å, 1 Pu at 3.11 Å and 3 Na (1 at 3.12 and 2 at 3.26 Å)"}, "lowest_mixture_of_other_formulas": [{"formula": "NaPuTe2", "space_group": "R-3m", "share_of_atoms": 0.5, "formation_energy_eV_per_atom": -1.364, "structure_is_from": "Alexandria"}, {"formula": "Na2ZrTe3", "space_group": "C2/m", "share_of_atoms": 0.375, "formation_energy_eV_per_atom": -1.127, "structure_is_by_analogy": true}, {"formula": "ZrTe", "space_group": "P-6m2", "share_of_atoms": 0.125, "formation_energy_eV_per_atom": -1.074, "structure_is_from": "the Materials Project"}], "energy_above_that_mixture_meV_per_atom": 19}, "notes_on_the_results": {"notes": ["Through its 6 Te, Na1 shares edges with 6 Na, 4 Pu and 2 Zr, and corners with 6 Zr. Through its 6 Te, Na2 shares edges with 6 Na, 2 Pu and 4 Zr, and corners with 6 Pu. Through its 6 Te, Pu shares edges with 6 Na, 2 Pu and 4 Zr, and corners with 6 Na. Through its 6 Te, Zr shares edges with 6 Na, 4 Pu and 2 Zr, and corners with 6 Na.", "The magnetic order is undecided, since the lowest states are too close to rank with confidence."]}, "run_times": {"relaxation_and_ground_state": ["The learned potential PET-OMat, first guess at the structure, which DFT may not use (8 atoms): 9 s on 4 vCPUs (AMD EPYC).", "r²SCAN+rVV10 single point (8 atoms, 36 k-points, spin-polarised): 84 s on 4 vCPUs (Intel Xeon).", "r²SCAN+rVV10 single point, 18 runs (spin-polarised): from 12 s (8 atoms, 140 k-points, light settings) to 40 min (32 atoms, 120 k-points) on 16 vCPUs, summing to 1.9 h.", "r²SCAN+rVV10 relaxation (8 atoms, 168 k-points, spin-polarised, 6 steps): 82 s on 16 vCPUs (AMD EPYC).", "r²SCAN+rVV10 relaxation (32 atoms, 48 k-points, spin-polarised, 5 steps): 50 min on 32 vCPUs (AMD EPYC).", "r²SCAN+rVV10 relaxation, with its SCF unconverged (32 atoms, 48 k-points, spin-polarised): 7.3 min on 16 vCPUs (AMD EPYC).", "r²SCAN+rVV10 single point with band energies (16 atoms, 240 k-points, bands at 162 k-points, spin-polarised): 3.5 min on 16 vCPUs (AMD EPYC).", "r²SCAN+rVV10 single point with density of states (16 atoms, 40 k-points, 320-point k-mesh for the density of states, spin-polarised): 76 s on 16 vCPUs (AMD EPYC).", "r²SCAN+rVV10+SOC single point with density of states (16 atoms, 40 k-points, 320-point k-mesh for the density of states): 12 min on 16 vCPUs (AMD EPYC).", "Together these used 64 vCPU-hours."]}}